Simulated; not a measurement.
{"formula": "Sr3Zn3Ga2", "space_group": "Cmcm", "property": "Bader charges", "method": {"name": "r²SCAN, with Bader's analysis of the density", "program": "our DFT code", "known_error": "In our tests on over 100 crystals, our DFT code's and VASP's mean charges of an element differed by 0.01 e in the median, and by about 0.3 e at most, in perchlorates, where our DFT code's match a calculation with all the electrons."}, "notes": ["Sites are numbered by element in the order of the structure's list, and are given only where an element's atoms differ by 0.05 e or more.", "A Bader charge is not an oxidation state: in a salt it's usually smaller, and in an alloy it also counts how the atoms share the space.", "Our own script averages the atoms' charges, and gives any maximum of the density on a bond between two like atoms of a non-metal or metalloid to those atoms.", "Electrons between the atoms, as in an electride, count as an atom's unless the density has a maximum there."], "values": {"mean_charges_e": {"Sr": 1.29, "Zn": -0.71, "Ga": -0.87}, "charges_of_unlike_sites_e": {"Zn1": -1.05, "Zn2": -0.53}, "mean_basin_volumes_Å3": {"Sr": 21.3, "Zn": 27.6, "Ga": 28.2}}, "structure": {"cell": {"a": 4.665, "b": 11.101, "c": 15.699}, "sites": [["Sr", "4c", 0, 0.0938, 0.25], ["Sr", "8f", 0, 0.3934, 0.0997], ["Zn", "4c", 0, 0.7903, 0.25], ["Zn", "8f", 0, 0.1119, 0.0398], ["Ga", "8f", 0, 0.3085, 0.6022]], "relaxed_in": "r²SCAN", "starting_structure": "a calculated one from the Alexandria database"}, "ground_state": {"method": "r²SCAN", "program": "our DFT code", "energy_above_hull_meV_per_atom": 18, "magnetic_order": "none"}, "run_times": {"this_property": ["Our DFT code, r²SCAN single point with Bader charges (16 atoms, 288 k-points): 26 s on 16 vCPUs (AMD EPYC)."]}}